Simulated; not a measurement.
{"material": "amorphous SiO₂/largely crystalline HfO₂ with an oxide layer of 50% Ce and 50% Li", "family": "dipole layers between amorphous silica and largely crystalline hafnia", "design": {"dopant": "Li", "codopant": "Ce", "share": 50}, "added_cations_1e14_per_cm2": {"Ce": 3.63, "Li": 3.63}, "method": "Learned potentials made this structure. NEP89 quenched the two films, and PET-MAD relaxed them, and then, with every mass set to 25 u, melted the middle of the stack at 5000 K, held it at 3200 K for 4.5 ps, cooled it to 1400 K in 9 ps and then to 100 K, and relaxed it. r²SCAN at 500 eV (PAW, Γ point, dipole correction) then relaxed it for up to 12 steps, towards 0.12 eV/Å. Atoms tagged 0 stayed where the potentials put them, and those tagged 2 moved as one body. The undoped stacks' and crystalline oxides' values were calculated beforehand in the DFT code, with the same PAW files. A threshold shift is the vacuum step of a blank, which is the same stack with a layer of HfO₂, less this stack's.", "check_against_measurements": "This method missed its check: for six elements, differences between mean shifts were 0.32 V off, where 0.25 was allowed and predicting no change gives 0.44. That supports a large change's direction, and not its size. The other quantities are unchecked. No measured shift was compared for Ce. No measured shift was compared for Li.", "limits": "There is no silicon channel, gate metal or fixed charge, and the layer was put at the interface by hand. The potentials have no explicit long-range electrostatics. PET-MAD's energies favour large dipoles more than r²SCAN's do, so it probably exaggerates differences between layers. The slab's free faces can set its gap. The melt's height is fixed by an assumed volume for each oxide, which the added thickness mostly repeats.", "note": "This is one small glass. Its step scatters from glass to glass by 0.6 to 1.2 V, depending on the layer, so only the mean of many is a prediction. A state's shares are as the DFT code divides it among the atoms, and another division would give other shares.", "zero_of_the_shifts": "The blank only adds HfO₂ to HfO₂, which should shift nothing, yet its vacuum step lies 0.26 ± 0.05 V from that of the stack with no layer, for an unknown cause. So the zero of these shifts is unsure by about that much, and those from the blank were mostly more negative than the measured ones.", "threshold_shift_of_all_cells_V": {"mean": -0.729, "standard_error": 0.064, "cells": 121, "mean_from_the_stack_with_no_layer": -0.467}, "r2SCAN": {"vacuum_step_hafnia_less_silica_eV": -0.458, "slab_gap_eV": 1.094, "highest_filled_state_shares": {"O": 0.93, "Si": 0.05, "Hf": 0.0, "Li": 0.01, "Ce": 0.0}, "lowest_empty_state_shares": {"O": 0.03, "Si": 0.0, "Hf": 0.0, "Li": 0.0, "Ce": 0.96}, "threshold_shift_V": -1.043, "largest_force_left_eV_per_angstrom": 0.088, "dopants": {"Ce": {"effective_coordination_number": 4.71, "oxygen_bond_angstrom": 2.219, "share_of_its_oxygens_on_Si": 0.41, "share_of_its_oxygens_on_Hf": 0.65}, "Li": {"effective_coordination_number": 2.9, "oxygen_bond_angstrom": 1.952, "share_of_its_oxygens_on_Si": 1.0, "share_of_its_oxygens_on_Hf": 0.1}}, "Si_O_Si_bridges": 41, "oxygens_on_one_Si": 14, "O_O_bonds": 0}, "structure_from_the_learned_potentials": {"cell_angstrom": [10.5, 10.5, 28.0], "elements": "O Si O O O O Si O O O Si O O O Si O O Si O Si O Si O O O Si O Si Si O Si Si O O O O Si O O O O O Si O O O O O Si Si Si Si O O O O O O O O Si O O Si Si Si O O Si O Si O O Hf O Hf Hf Hf Hf O Hf O Hf Hf O O Hf O Hf O Hf O Hf O O Hf O O O Hf O Hf O O O O O O O O O O Hf O O O O O O O O O O O Hf Hf Hf O Hf O O Hf O O O O Hf O Hf O Hf O O O Li Li O O O Ce O Ce Li O Ce Li O O O Ce O O", "tags": "010100001001101001000101011101000010001111011110110101011011111010010011112211221221121212112222111112212221122121222111122212211112121112222121111111111111111111", "positions_angstrom": [[2.121, 7.28, 5.039], [6.724, 9.879, 9.309], [10.264, 1.556, 7.774], [2.543, 3.16, 12.07], [2.691, 8.242, 7.529], [8.355, 8.876, 6.594], [4.831, 10.38, 5.923], [0.05, 10.174, 5.813], [4.763, 1.8, 11.679], [6.27, 8.581, 8.162], [0.687, 0.964, 6.55], [3.592, 10.006, 12.188], [1.296, 2.69, 9.823], [10.127, 7.461, 5.41], [10.079, 7.753, 13.269], [0.096, 8.623, 7.826], [5.405, 4.219, 6.189], [5.873, 4.638, 9.665], [1.073, 3.748, 7.379], [0.381, 2.865, 8.533], [3.674, 9.359, 5.344], [8.928, 1.807, 12.314], [3.021, 3.514, 5.516], [7.735, 9.046, 10.304], [0.8, 4.905, 5.055], [4.191, 3.309, 11.816], [7.873, 5.007, 15.524], [5.397, 7.674, 15.374], [0.868, 6.426, 5.623], [4.557, 4.08, 10.439], [1.425, 3.586, 5.804], [3.498, 0.993, 8.146], [4.831, 1.484, 5.449], [4.603, 10.494, 7.515], [7.502, 0.82, 8.943], [6.742, 6.724, 6.432], [9.913, 8.779, 6.364], [4.023, 2.496, 7.748], [3.269, 0.784, 9.722], [0.75, 4.89, 11.058], [8.004, 2.436, 11.09], [8.177, 4.868, 13.052], [6.857, 8.356, 6.676], [2.965, 6.166, 11.704], [0.246, 9.023, 13.974], [9.313, 3.227, 9.083], [6.845, 5.579, 10.53], [1.055, 6.288, 7.242], [1.484, 6.377, 11.119], [9.071, 5.08, 14.367], [1.317, 7.613, 8.132], [8.003, 9.524, 11.944], [0.813, 2.128, 5.401], [9.134, 0.229, 11.957], [2.126, 0.716, 7.293], [4.654, 9.139, 15.308], [2.713, 7.656, 13.936], [6.137, 9.443, 5.68], [6.694, 3.346, 9.045], [1.465, 7.128, 9.658], [4.236, 0.394, 11.022], [10.416, 2.563, 12.143], [9.762, 6.567, 14.327], [5.452, 5.758, 6.802], [7.92, 2.372, 9.454], [3.242, 7.932, 6.011], [4.287, 6.706, 6.196], [5.414, 10.152, 10.168], [4.372, 2.923, 6.204], [5.309, 5.519, 8.409], [1.104, 3.324, 11.316], [8.639, 8.125, 12.545], [9.644, 4.653, 17.443], [7.882, 5.865, 17.442], [2.568, 3.453, 20.94], [4.319, 4.867, 21.426], [3.811, 6.043, 13.536], [9.608, 3.244, 18.846], [4.318, 10.114, 21.439], [6.073, 5.979, 21.145], [6.081, 8.626, 18.749], [9.567, 3.449, 20.944], [0.818, 4.865, 21.426], [2.59, 8.563, 18.77], [4.465, 7.352, 18.756], [2.568, 0.727, 21.143], [9.507, 8.46, 18.824], [4.317, 8.74, 22.911], [0.785, 0.624, 17.689], [7.814, 3.492, 22.898], [6.125, 3.315, 18.749], [0.858, 4.602, 19.33], [9.569, 2.198, 22.527], [2.568, 8.701, 20.956], [4.315, 3.495, 22.896], [0.819, 10.113, 21.439], [9.654, 1.89, 17.26], [8.105, 2.083, 13.684], [2.37, 9.839, 17.146], [0.748, 5.967, 17.793], [6.668, 2.2, 16.911], [7.82, 4.865, 21.429], [0.818, 6.299, 22.956], [7.698, 7.367, 18.921], [4.319, 1.056, 22.956], [6.065, 3.455, 20.942], [6.066, 8.702, 20.956], [9.602, 7.1, 17.278], [7.84, 2.1, 19.169], [0.819, 1.055, 22.957], [0.821, 3.494, 22.896], [5.959, 4.826, 17.391], [2.569, 7.446, 22.535], [4.227, 4.567, 19.281], [7.824, 6.299, 22.959], [9.568, 0.722, 21.148], [6.07, 0.727, 21.145], [0.868, 9.872, 19.298], [4.876, 4.144, 13.046], [6.261, 10.117, 17.357], [0.527, 7.262, 12.051], [9.57, 5.977, 21.141], [9.566, 8.698, 20.954], [4.318, 6.3, 22.955], [4.075, 5.798, 17.549], [7.817, 10.112, 21.441], [6.069, 2.203, 22.526], [4.71, 2.045, 15.144], [2.588, 3.161, 18.801], [1.666, 1.066, 14.578], [0.85, 2.059, 19.158], [2.569, 2.204, 22.525], [2.298, 1.952, 17.081], [2.567, 5.979, 21.14], [7.846, 9.882, 19.325], [2.41, 7.074, 17.352], [7.967, 0.733, 17.716], [7.819, 1.054, 22.961], [9.57, 7.445, 22.535], [0.819, 8.74, 22.911], [6.07, 7.448, 22.536], [4.286, 9.815, 19.222], [7.814, 8.739, 22.912], [7.819, 4.639, 19.209], [5.226, 9.207, 13.215], [7.129, 7.217, 9.728], [4.425, 2.14, 18.591], [2.42, 4.536, 17.278], [5.667, 7.244, 13.784], [2.319, 9.586, 14.139], [0.763, 7.379, 19.212], [4.401, 0.692, 16.852], [8.23, 4.52, 11.303], [6.688, 9.956, 12.64], [6.488, 3.098, 14.724], [7.156, 6.491, 12.728], [9.572, 9.901, 17.385], [10.25, 4.013, 14.709], [2.53, 4.817, 14.407], [1.672, 3.127, 15.013], [4.407, 6.346, 15.625], [6.443, 7.519, 16.642]]}, "structure_after_r2SCAN": {"cell_angstrom": [10.5, 10.5, 28.0], "elements": "O Si O O O O Si O O O Si O O O Si O O Si O Si O Si O O O Si O Si Si O Si Si O O O O Si O O O O O Si O O O O O Si Si Si Si O O O O O O O O Si O O Si Si Si O O Si O Si O O Hf O Hf Hf Hf Hf O Hf O Hf Hf O O Hf O Hf O Hf O Hf O O Hf O O O Hf O Hf O O O O O O O O O O Hf O O O O O O O O O O O Hf Hf Hf O Hf O O Hf O O O O Hf O Hf O Hf O O O Li Li O O O Ce O Ce Li O Ce Li O O O Ce O O", "tags": "010100001001101001000101011101000010001111011110110101011011111010010011112211221221121212112222111112212221122121222111122212211112121112222121111111111111111111", "positions_angstrom": [[2.121, 7.28, 5.039], [6.764, 9.858, 9.299], [10.264, 1.556, 7.774], [2.643, 3.095, 12.022], [2.691, 8.242, 7.529], [8.355, 8.876, 6.594], [4.831, 10.38, 5.923], [0.05, 10.174, 5.813], [4.875, 1.774, 11.607], [6.27, 8.581, 8.162], [0.687, 0.964, 6.55], [3.658, 10.031, 12.184], [1.382, 2.681, 9.751], [10.127, 7.461, 5.41], [10.206, 7.728, 13.203], [0.096, 8.623, 7.826], [5.405, 4.219, 6.189], [5.92, 4.597, 9.61], [1.073, 3.748, 7.379], [0.381, 2.865, 8.533], [3.674, 9.359, 5.344], [9.04, 1.747, 12.207], [3.021, 3.514, 5.516], [7.781, 9.006, 10.26], [0.8, 4.905, 5.055], [4.291, 3.27, 11.725], [8.156, 4.827, 15.17], [5.755, 7.649, 14.993], [0.868, 6.426, 5.623], [4.589, 4.016, 10.329], [1.425, 3.586, 5.804], [3.498, 0.993, 8.146], [4.831, 1.484, 5.449], [4.603, 10.494, 7.515], [7.517, 0.789, 8.877], [6.742, 6.724, 6.432], [9.913, 8.779, 6.364], [4.023, 2.496, 7.748], [3.293, 0.77, 9.722], [0.855, 4.858, 11.016], [8.04, 2.339, 11.028], [8.54, 4.848, 12.673], [6.857, 8.356, 6.676], [3.101, 6.152, 11.505], [0.373, 8.967, 13.958], [9.337, 3.245, 9.098], [6.902, 5.541, 10.46], [1.055, 6.288, 7.242], [1.578, 6.349, 11.056], [9.366, 4.967, 14.033], [1.317, 7.613, 8.132], [8.124, 9.495, 11.883], [0.813, 2.128, 5.401], [9.276, 0.176, 11.84], [2.126, 0.716, 7.293], [4.964, 9.083, 15.04], [2.859, 7.615, 13.803], [6.137, 9.443, 5.68], [6.745, 3.321, 8.972], [1.473, 7.122, 9.63], [4.288, 0.377, 10.988], [10.522, 2.469, 11.989], [9.941, 6.492, 14.206], [5.452, 5.758, 6.802], [7.942, 2.325, 9.409], [3.242, 7.932, 6.011], [4.287, 6.706, 6.196], [5.446, 10.102, 10.148], [4.372, 2.923, 6.204], [5.309, 5.519, 8.409], [1.203, 3.289, 11.253], [8.776, 8.108, 12.477], [10.004, 4.674, 17.012], [8.232, 5.894, 17.033], [2.91, 3.507, 20.53], [4.661, 4.921, 21.016], [4.001, 6.079, 13.302], [9.944, 3.272, 18.432], [4.66, 10.168, 21.03], [6.415, 6.033, 20.736], [6.444, 8.639, 18.393], [9.909, 3.503, 20.534], [1.16, 4.918, 21.016], [2.902, 8.586, 18.372], [4.837, 7.386, 18.331], [2.91, 0.781, 20.734], [9.867, 8.511, 18.422], [4.659, 8.794, 22.502], [1.105, 0.671, 17.144], [8.156, 3.545, 22.489], [6.456, 3.337, 18.386], [1.185, 4.639, 18.934], [9.911, 2.252, 22.118], [2.91, 8.755, 20.546], [4.657, 3.549, 22.487], [1.162, 10.166, 21.03], [9.947, 1.935, 16.841], [8.294, 2.071, 13.603], [2.717, 9.803, 16.705], [1.086, 5.992, 17.408], [6.883, 2.148, 16.534], [8.162, 4.919, 21.02], [1.16, 6.353, 22.547], [8.034, 7.394, 18.517], [4.661, 1.11, 22.547], [6.408, 3.508, 20.532], [6.408, 8.756, 20.547], [9.942, 7.127, 16.919], [8.165, 2.134, 18.742], [1.161, 1.108, 22.548], [1.163, 3.547, 22.487], [6.268, 4.782, 16.956], [2.911, 7.5, 22.126], [4.581, 4.609, 18.897], [8.166, 6.352, 22.55], [9.91, 0.776, 20.739], [6.413, 0.781, 20.736], [1.214, 9.914, 18.833], [5.021, 4.14, 12.888], [6.626, 10.075, 16.969], [0.67, 7.254, 12.0], [9.912, 6.031, 20.732], [9.909, 8.752, 20.545], [4.66, 6.354, 22.546], [4.401, 5.8, 17.195], [8.159, 10.166, 21.032], [6.411, 2.256, 22.117], [4.818, 2.068, 14.875], [2.928, 3.17, 18.452], [1.505, 0.939, 14.888], [1.161, 2.095, 18.685], [2.911, 2.257, 22.116], [2.765, 1.944, 16.796], [2.909, 6.033, 20.731], [8.208, 9.925, 18.925], [2.756, 7.081, 16.97], [8.304, 0.739, 17.305], [8.161, 1.107, 22.552], [9.912, 7.499, 22.126], [1.161, 8.794, 22.502], [6.412, 7.502, 22.127], [4.606, 9.864, 18.782], [8.156, 8.793, 22.503], [8.152, 4.687, 18.785], [5.333, 9.271, 13.056], [6.907, 7.218, 9.66], [4.785, 2.153, 18.327], [2.754, 4.528, 16.918], [5.871, 7.243, 13.373], [2.428, 9.518, 14.175], [1.115, 7.408, 18.82], [4.741, 0.677, 16.606], [8.551, 4.536, 10.92], [6.844, 10.014, 12.586], [6.642, 3.14, 14.541], [7.347, 6.331, 12.373], [9.892, 9.92, 16.962], [10.6, 3.955, 14.315], [2.758, 4.853, 14.224], [1.991, 3.09, 14.802], [4.785, 6.316, 15.289], [6.904, 7.46, 16.141]]}, "run_times": ["melt and quench of 2 cells with the learned potential PET-MAD, 64 runs (162 atoms): 2,129 to 5,358 s each on 4 vCPUs (AMD EPYC, Intel Xeon).", "r²SCAN relaxation, 128 runs (162 atoms): 332 to 5,263 s each on 16 vCPUs (AMD EPYC, Intel Xeon).", "HSE06 single point, 4 runs (162 atoms): 456 to 1,578 s each on 16 vCPUs (AMD EPYC, Intel Xeon)."]}